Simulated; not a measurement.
{"formula": "Ta5Al3B", "space_group": "P6_3/mcm", "property": "plasma frequency and Fermi velocity", "method": {"name": "r²SCAN", "program": "The DFT code and BoltzTraP2 26.3.1", "known_error": "In our tests on 28 metals, its plasma frequencies missed the measured ones by 13% in the median and were mostly too high, most of all in the magnets Fe and FeSn, at 1.7 and 2.6 times the measured."}, "notes": ["BoltzTraP2 interpolated the bands from 2700 irreducible k-points. The sums over the Fermi surface are at 300 K, without spin–orbit coupling. The plasma frequency is Drude's, unscreened. All electrons are taken to have one mean free path λ, which isn't calculated. Correlations that make electrons heavier are left out."], "values": {"plasma_frequency_eV": 2.77, "rms_fermi_velocity_1e5_m_per_s": 4.46, "resistivity_times_mean_free_path_1e-16_ohm_m2": 29.6, "lowest_plasma_frequency_eV": 2.49, "highest_plasma_frequency_eV": 3.26, "resistivity_times_mean_free_path_along_best_axis_1e-16_ohm_m2": 22.6, "resistivity_times_mean_free_path_along_worst_axis_1e-16_ohm_m2": 35.1}, "structure": {"cell": {"a": 7.817, "c": 5.302}, "sites": [["Ta", "4d", "1/3", "2/3", 0], ["Ta", "6g", 0.2414, 0, 0.25], ["Al", "6g", 0.596, 0, 0.25], ["B", "2b", 0, 0, 0]], "relaxed_in": "r²SCAN", "starting_structure": "a calculated one from the Open Quantum Materials Database"}, "ground_state": {"method": "r²SCAN", "program": "dft", "energy_above_hull_meV_per_atom": 0, "magnetic_order": "none"}, "notes_on_the_results": {"notes": ["The plasma frequency is 2.49 eV in the ab plane and 3.26 along c, with a root mean square of 2.77. On their own k-mesh, these sums have 0.23 states per eV and atom at the Fermi level.", "The resistivity times λ is 35.1 × 10⁻¹⁶ Ω m² in the ab plane and 22.6 along c, with a harmonic mean of 29.6."]}, "run_times": {"this_property": ["r²SCAN single point with band energies, 13 runs (18 atoms, 200 k-points): from 9 s (bands at 35 k-points) to 44 s (bands at 1,098 k-points) on 16 vCPUs (AMD EPYC), summing to 5.8 min.", "BoltzTraP2, band interpolation and Boltzmann transport, 6 runs (18 atoms): from 3 s (9 bands, 35 irreducible k-points) to 78 s (9 bands, 2,700 irreducible k-points) on 4 vCPUs (AMD EPYC), summing to 1.7 min.", "Together these used 1.7 vCPU-hours."]}}